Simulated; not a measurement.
{"formula": "Bi2GeTe4", "space_group": "R-3m", "property": "large polarons", "method": {"name": "r²SCAN+rVV10, by Fröhlich's model and Feynman's solution of it, from the band masses, the Born charges and the vibrations at Γ, with the response to a field in r²SCAN", "program": "dft", "known_error": "In our tests on six simple semiconductors and halides, the electrons' coupling lay within 20% of the value that follows from measurements in five (listed by Devreese, arXiv:cond-mat/0004497) and was half of it in CuCl (whose measured phonon we took from memory), and holes, edges of d or f bands and compounds of Pb, Bi or Po weren't tested."}, "notes": ["Spin–orbit coupling is left out. Where the edge is made of the p, d or f levels of Bi or Te, it can change a mass severalfold, and the other values change with the mass.", "Masses are in electron masses, at the polar phonons' energy from each band edge, and α is the Fröhlich coupling. The model leaves out short-range forces, which can trap a carrier whatever its α.", "Here k is in the reciprocal vectors of the cell that is given.", "The remaining notes are on the crystal's structure and ground state.", "Without spin–orbit coupling, the gap in r²SCAN+rVV10 of a compound of Pb, Bi or Po can be far wider than the real one, as it is in PbTe and Bi₂Te₃.", "With spin–orbit coupling a gap in r²SCAN+rVV10 is usually too narrow, so it needn't be nearer the real one than the gap without."], "caution": "Some of these results are doubtful; see the notes after them.", "values": {"electron_frohlich_coupling": 0.353, "electron_polaron_binding_meV": 4.9, "electron_polaron_mass_m_e": 0.13, "hole_frohlich_coupling": 0.421, "hole_polaron_binding_meV": 5.8, "hole_polaron_mass_m_e": 0.17, "mean_longitudinal_polar_phonon_meV": 14}, "structure": {"cell": {"a": 4.335, "c": 41.924}, "sites": [["Bi", "6c", 0, 0, 0.4225], ["Ge", "3a", 0, 0, 0], ["Te", "6c", 0, 0, 0.1308], ["Te", "6c", 0, 0, 0.294]], "relaxed_in": "r²SCAN+rVV10", "starting_structure": "a calculated one from the Materials Project"}, "ground_state": {"method": "r²SCAN+rVV10", "program": "dft", "energy_above_hull_meV_per_atom": 22, "magnetic_order": "none"}, "notes_on_the_results": {"notes": ["ε∞ is 29.46 and ε₀ is 421, and 1/ε∞ − 1/ε₀, as a mean over directions, is 0.0308. The longitudinal polar modes that screen most lie between 9 and 18 meV.", "Electrons, at a point near k = (0, 0.07, 0.37): the conductivity mass is 0.12, and α uses ⟨√m⟩² = 0.13. Summed over the polar modes, α is 0.35, and with a mean phonon of 14 meV the length √(ħ/2mω) is 46.1 Å. The polaron is bound by 4.9 meV, and its mass is 0.13. By direction and band, the masses run from about 0.082 to 0.31 or more, so one mass stands for them only roughly.", "Holes, at the zone-boundary point k = (0, 0, 1.5): the conductivity mass is 0.15, and α uses ⟨√m⟩² = 0.18. Summed over the polar modes, α is 0.42, and with a mean phonon of 14 meV the length √(ħ/2mω) is 39.3 Å. The polaron is bound by 5.8 meV, and its mass is 0.17. With the band's anisotropy, the coupling is taken to add to the polaron's mass as α = 0.51 would in a round band. By direction and band, the masses run from about 0.11 to 0.83 or more, so one mass stands for them only roughly. Another valley, 0.09 eV further from the gap, is left out.", "With so narrow a calculated gap, ε∞ and a light band's mass can be far off, and the polarons' values with them.", "Spin–orbit coupling closes the gap in r²SCAN+rVV10, so these values, which leave it out, may be far off."]}, "run_times": {"this_property": ["r²SCAN+rVV10 finite-difference Γ-point phonons with their ground state, 2 runs (7 atoms): 2.7 min (98 k-points) and 5.1 min (432 k-points) on 16 vCPUs (Intel Xeon).", "r²SCAN DFPT permittivity and Born charges with their ground state (7 atoms, 98 k-points, 864-point k-mesh for the field's response in a reduced basis): 6.4 min on 16 vCPUs (AMD EPYC).", "r²SCAN+rVV10 single point with band energies (7 atoms, 98 k-points, bands at 197 k-points): 9 s on 16 vCPUs (AMD EPYC).", "r²SCAN+rVV10 single point with band energies, 7 runs (7 atoms, 98 k-points): from 10 s (bands at 1 k-point) to 21 s (bands at 56 k-points) on 4 vCPUs (Intel Xeon), summing to 1.9 min.", "Together these used 3.9 vCPU-hours."]}}